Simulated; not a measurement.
{"formula": "LiBaAgAs2", "space_group": "I-4m2", "property": "band gap", "method": {"name": "HSE06, without phonons or spin–orbit coupling", "program": "dft", "known_error": "In our tests HSE06 closed several narrow gaps, of up to 0.3 eV, and an optical one of 0.75 eV. A zero can also be false where the real crystal has a lower symmetry."}, "structure": {"cell": {"a": 4.577, "c": 10.862}, "sites": [["Li", "2a", 0, 0, 0], ["Ba", "2c", 0, 0.5, 0.25], ["Ag", "2b", 0, 0, 0.5], ["As", "4f", 0, 0.5, 0.6325]], "relaxed_in": "r²SCAN", "starting_structure": "a calculated one from the Open Quantum Materials Database"}, "values": {"band_gap_eV": 0.0}, "ground_state": {"method": "r²SCAN", "program": "dft", "energy_above_hull_meV_per_atom": 0, "band_gap_eV": 0.0, "magnetic_order": "none"}, "notes_on_the_results": {"notes": ["The valence and conduction bands overlap, by at least 0.12 eV."]}, "run_times": {"this_property": ["HSE06 single point with band energies (5 atoms, 147 k-points, bands at 8 k-points): 35 s on 16 vCPUs (Intel Xeon)."]}}